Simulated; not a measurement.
{"formula": "Rb3Fe2Cl9", "space_group": "P-3m1", "property": "electric field gradients and quadrupole couplings", "method": {"name": "r²SCAN+U+rVV10 (U = 2.5 eV on Fe)", "program": "dft", "known_error": "In our tests on 74 crystals, none a known magnet or with a U, 83 quadrupole couplings lay typically 10% from the measured ones, but small ones can be far off, and in four salts with nearly degenerate d orbitals Fe's Mössbauer splittings were mostly 1.6 to 3 times too large."}, "notes": ["The gradients are for atoms at rest. Vzz is the tensor's principal value of largest size. A coupling is the size of eQVzz/h, for the isotope's tabulated quadrupole moment Q (Stone, IAEA, INDC(NDS)-0833, 2021). A site's number counts its element's sites in the structure's order.", "The gradients are those of the magnetic state, whose order, uneven filling of the orbitals or slight distortion can give a site a gradient or an asymmetry that the structure's symmetry forbids. Where it makes a site's atoms differ, the largest is given. An NQR line leaves out the hyperfine field of that order, which would split it.", "The remaining notes are on the crystal's structure and ground state.", "In our tests on five chlorides and bromides, the gap in r²SCAN with a U was up to 1.5 eV too narrow.", "r²SCAN+U+rVV10 can choose the wrong magnetic order, or give one to a crystal that really has none."], "structure": {"cell": {"a": 6.925, "c": 8.572}, "sites": [["Rb", "1a", 0, 0, 0], ["Rb", "2d", "1/3", "2/3", 0.3412], ["Fe", "2d", "1/3", "2/3", 0.8162], ["Cl", "3e", 0.5, 0, 0], ["Cl", "6i", 0.1707, 0.8293, 0.678]], "relaxed_in": "r²SCAN+U+rVV10 (U = 2.5 eV on Fe)", "starting_structure": "a calculated one from the Alexandria database"}, "values": {"sites": {"Rb1": {"Vzz_1e21_V_per_m2": -0.97, "asymmetry": 0.0, "isotope": "87Rb", "quadrupole_coupling_size_MHz": 3.13, "highest_NQR_line_MHz": 1.56}, "Rb2": {"Vzz_1e21_V_per_m2": 0.85, "asymmetry": 0.0, "isotope": "87Rb", "quadrupole_coupling_size_MHz": 2.74, "highest_NQR_line_MHz": 1.37}, "Fe": {"Vzz_1e21_V_per_m2": 2.6, "asymmetry": 0.0}, "Cl1": {"Vzz_1e21_V_per_m2": 15.2, "asymmetry": 0.01, "Vzz_axis": "towards a neighbouring Fe", "isotope": "35Cl", "quadrupole_coupling_size_MHz": 30.1, "highest_NQR_line_MHz": 15.1}, "Cl2": {"Vzz_1e21_V_per_m2": 11.1, "asymmetry": 0.02, "Vzz_axis": "towards a neighbouring Fe", "isotope": "35Cl", "quadrupole_coupling_size_MHz": 21.9, "highest_NQR_line_MHz": 11.0}}}, "ground_state": {"method": "r²SCAN+U+rVV10", "program": "dft", "energy_above_hull_meV_per_atom": 0, "magnetic_order": "antiferromagnetic"}, "notes_on_the_results": {"notes": ["By Löwdin's projections, Cl1's p orbital along the axis of Vzz holds 1.75 electrons, and the two across it 1.95 each on average; Cl2's p orbital along the axis of Vzz holds 1.73 electrons, and the two across it 1.92 each on average. These counts move charge from anions to cations, so they compare only between sites with like neighbours, and to about 0.03 electron. In our tests an imbalance of under 0.2 electron followed the gradient poorly."]}, "run_times": {"this_property": ["r²SCAN+U+rVV10 single point with electric field gradients (14 atoms, 144 k-points, spin-polarised): 16 s on 16 vCPUs (AMD EPYC).", "r²SCAN+U+rVV10 single point (14 atoms, 144 k-points, spin-polarised): 20 s on 16 vCPUs (AMD EPYC).", "Together these used 9.6 vCPU-minutes."]}}